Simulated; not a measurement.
{"formula": "CuScS2", "space_group": "P3m1", "property": "point defect", "of": {"defect": "Cu vacancy"}, "method": {"name": "r²SCAN supercell at one k-point, searched from several starting structures in PBEsol, corrected for its size, and set against HSE06's band edges", "program": "VASP 6.6.1, with our DFT code for the band edges and the permittivity, and pydefect 0.10.1 for the correction", "known_error": "This sort of defect wasn't checked systematically, but donors' levels deeper than 0.1 eV were 0.4 eV from measured ones on average, and anion vacancies' 0.6 eV; formation energies were 0.5 eV off for Schottky and Frenkel pairs, nearly all in halides, and a like calculation of neutral oxygen vacancies was 0.8 eV off."}, "notes": ["Charges from +1 to −1 were calculated, in a supercell of 48 atoms whose images lie 9.6 Å apart. There, at one mean-value k-point, away from Γ, VASP relaxed six defect structures with PBEsol, and then, with r²SCAN, the best at each charge that the defect held. A relaxation stops, often at its first step in the second functional, once it is predicted to gain under 4 meV more in the first or 8 meV in the second, and that gain is counted. One that runs out of steps may have up to 50 meV left. The size correction (after Kumagai and Oba) uses a static permittivity of 12 to 21 by axis.", "The remaining notes are on the crystal's structure and ground state.", "r²SCAN puts Cu's and Ag's filled d levels too high, so such a compound's gap is typically 0.6 to 1.1 eV too narrow, and can close."], "values": {"host_band_gap_eV": 1.89, "stable_charges": [0, -1], "transition_levels": [{"charges": "0/-1", "above_valence_band_eV": 0.03, "below_conduction_band_eV": 1.86, "kind": "shallow acceptor"}], "formation_energy_with_fermi_level_at_valence_band_top_eV": {"0": 0.65, "-1": 0.68}, "formation_energy_with_fermi_level_in_mid_gap_eV": -0.26, "growth_for_these_energies": {"favours_the_defect": "most", "chemical_potentials_from_elements_at_0_K_eV": {"Cu": -0.34}, "in_equilibrium_with": ["solid Sc₂S₃ from the Materials Project", "solid Cu₂ScS₄ from our own calculations"]}, "opposite_growth": {"chemical_potentials_from_elements_at_0_K_eV": {"Cu": 0.0}, "in_equilibrium_with": ["elemental Cu"], "adds_to_formation_energy_eV": 0.34}}, "structure": {"cell": {"a": 3.735, "c": 5.997}, "sites": [["Cu", "1a", 0, 0, 0], ["Sc", "1b", "1/3", "2/3", 0.3989], ["S", "1a", 0, 0, 0.6232], ["S", "1c", "2/3", "1/3", 0.1401]], "relaxed_in": "r²SCAN", "starting_structure": "a measured one from the Crystallography Open Database"}, "ground_state": {"method": "r²SCAN", "program": "our DFT code", "energy_above_hull_meV_per_atom": 0, "magnetic_order": "none"}, "notes_on_the_results": {"notes": ["Aligned by the mean electrostatic potential, HSE06's valence-band top lies 0.55 eV below r²SCAN's, and its conduction-band bottom 0.23 eV above r²SCAN's, whose gap is 1.11 eV with the supercell's settings. Unless it is said below, a deep level stays put while those edges move, so its depth changes by that edge's shift.", "The level (0/−1) is shallow: no deeper state of its hole was found by a search that began in PBEsol, and a hydrogen-like model with a calculated band mass of 0.72 free-electron masses binds it by roughly 0.032 eV.", "At a charge of −1, its 4 nearest S (at first 2.26 to 2.31 Å away) move by under 0.05 Å on average.", "With the Fermi level less than 1.21 eV below the conduction-band bottom its energy is below zero, so it would form until it had pushed the Fermi level back."]}, "run_times": {"this_property": ["Our DFT code, r²SCAN single point (4 atoms, 144 k-points): 5 s on 4 vCPUs (AMD EPYC).", "Our DFT code, HSE06 single point with band energies (4 atoms, 243 k-points, bands at 2 k-points): 26 s on 16 vCPUs (AMD EPYC).", "Our DFT code, r²SCAN single point with band energies (4 atoms, 288 k-points, bands at 4 k-points): 6 s on 4 vCPUs (AMD EPYC).", "Our DFT code, r²SCAN DFPT Γ-point phonons, permittivity and Born charges with their ground state (4 atoms, 243 k-points, further k-points of its own for the field's response): 38 s on 4 vCPUs (AMD EPYC).", "pydefect, finite-size charge corrections, 5 runs: 2 to 3 s each on 4 vCPUs (AMD EPYC), summing to 13 s.", "Its runs, timed or not, include those on the perfect crystal, and any on an element, but not those behind its hull of competing phases."]}}